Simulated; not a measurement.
{"material": "amorphous SiO₂/largely crystalline HfO₂ with an oxide layer of Ce, at 10.9×10¹⁴ cations/cm²", "family": "thinner and thicker dipole layers between amorphous silica and largely crystalline hafnia", "design": {"dopant": "Ce", "codopant": null, "share": 50, "cations": 12}, "added_cations_1e14_per_cm2": {"Ce": 10.88}, "method": "Learned potentials made this structure. NEP89 quenched the two films, and PET-MAD relaxed them, and then, with every mass set to 25 u, melted the middle of the stack at 5000 K, held it at 3200 K for 4.5 ps, cooled it to 1400 K in 9 ps and then to 100 K, and relaxed it. r²SCAN at 500 eV (PAW, Γ point, dipole correction) then relaxed it for up to 12 steps, towards 0.12 eV/Å. Atoms tagged 0 stayed where the potentials put them, and those tagged 2 moved as one body. The undoped stacks' and crystalline oxides' values were calculated beforehand in the DFT code, with the same PAW files. A threshold shift is the vacuum step of a blank, which is the same stack with a layer of HfO₂, less this stack's. The blank's layer has as many cations as this one. What HSE06 adds to the blank is taken from a blank with eight. No cell was tested for whether bonds still join the silica to the hafnia.", "check_against_measurements": "At this dose the method failed its check. With La, Al and Y, mean shifts from the blank were 0.37 V off, where predicting no shift gives 0.29, though the three came out in the measured order. From the stack with no layer, which wasn't the check's zero, they were 0.20 V off. The measured values were interpolated or scaled from other doses, and the other elements and quantities are unchecked at this one. No measured shift was compared for Ce.", "limits": "There is no silicon channel, gate metal or fixed charge, and the layer was put at the interface by hand. The potentials have no explicit long-range electrostatics. PET-MAD's energies favour large dipoles more than r²SCAN's do, so it probably exaggerates differences between layers. The slab's free faces can set its gap. The melt's height is fixed by an assumed volume for each oxide, which the added thickness mostly repeats.", "note": "This is one small glass. Its step scatters from glass to glass by 0.6 to 1.2 V, depending on the layer, so only the mean of many is a prediction. A state's shares are as the DFT code divides it among the atoms, and another division would give other shares.", "zero_of_the_shifts": "The blank only adds HfO₂ to HfO₂, which should shift nothing, yet its vacuum step lies 0.41 ± 0.05 V from that of the stack with no layer, for an unknown cause. So the zero of these shifts is unsure by about that much, and those from the blank were mostly more negative than the measured ones.", "threshold_shift_of_all_cells_V": {"mean": -0.742, "standard_error": 0.063, "cells": 125, "mean_from_the_stack_with_no_layer": -0.341}, "r2SCAN": {"vacuum_step_hafnia_less_silica_eV": -1.308, "slab_gap_eV": 1.473, "highest_filled_state_shares": {"O": 0.95, "Si": 0.0, "Hf": 0.04, "Ce": 0.01}, "lowest_empty_state_shares": {"O": 0.04, "Si": 0.0, "Hf": 0.0, "Ce": 0.96}, "threshold_shift_V": -0.13, "largest_force_left_eV_per_angstrom": 0.111, "dopants": {"Ce": {"effective_coordination_number": 5.51, "oxygen_bond_angstrom": 2.266, "share_of_its_oxygens_on_Si": 0.45, "share_of_its_oxygens_on_Hf": 0.34}}, "Si_O_Si_bridges": 39, "oxygens_on_one_Si": 18, "O_O_bonds": 0}, "structure_from_the_learned_potentials": {"cell_angstrom": [10.5, 10.5, 31.0], "elements": "O Si Si O O Si Si O O Si O O O O O O Si Si O O O O O Si O O O O O Si O O Si Si Si O O O O O Si O Si O O Si O Si O O O O O O Si Si Si O Si O Si O O O O O Si Si Si O O O O O Hf O O O O O Hf O Hf O Hf O O O O Hf O O O O O Hf O Hf Hf O Hf O O Hf Hf O O O O Hf O O Hf O O Hf Hf O Hf Hf O Hf Hf O O O Hf O O O O Hf O Hf O O Hf Hf O O O O O O Ce O O O O O Ce Ce O O Ce Ce O O O O Ce O O O Ce Ce O O O Ce Ce O O Ce O Ce O O O O", "tags": "100010010110110111110011000011111010011100101100100110011100101100100111222212212121221211222221122221211212112212211212111111212112211222111111111111111111111111111111111111111111", "positions_angstrom": [[1.262, 2.82, 10.982], [0.858, 0.258, 6.621], [0.683, 7.931, 6.273], [0.767, 7.976, 7.903], [7.361, 1.77, 10.472], [5.648, 7.048, 6.528], [1.409, 3.101, 6.686], [5.728, 6.096, 13.664], [6.904, 7.275, 5.476], [3.854, 4.83, 11.151], [8.713, 8.315, 13.844], [8.52, 2.298, 8.149], [4.096, 1.924, 12.594], [4.592, 9.965, 11.558], [2.857, 6.079, 7.993], [2.437, 0.149, 13.157], [4.508, 6.592, 14.666], [7.508, 1.227, 11.98], [7.775, 5.721, 11.902], [10.295, 9.532, 10.097], [10.346, 3.455, 6.428], [1.143, 9.414, 5.739], [8.714, 6.704, 19.856], [9.23, 7.835, 15.309], [4.306, 6.373, 5.872], [8.108, 4.556, 6.927], [7.948, 8.412, 7.56], [8.141, 2.042, 5.676], [7.186, 10.091, 11.862], [8.02, 2.93, 9.592], [6.758, 1.989, 13.176], [2.011, 8.146, 9.78], [6.268, 6.194, 12.127], [8.178, 8.204, 5.939], [5.976, 9.251, 11.129], [1.36, 10.481, 8.144], [1.685, 6.778, 5.745], [3.457, 3.797, 9.978], [6.282, 9.39, 9.546], [3.226, 7.218, 13.925], [8.206, 0.493, 6.229], [6.148, 6.028, 7.676], [4.318, 8.409, 16.883], [6.993, 0.261, 7.324], [10.136, 6.335, 11.392], [4.008, 0.307, 12.835], [1.627, 2.932, 8.273], [8.802, 3.104, 6.752], [9.595, 9.05, 16.334], [5.395, 8.51, 7.257], [6.852, 3.969, 9.178], [9.081, 3.861, 10.445], [3.31, 6.311, 10.709], [9.749, 0.4, 6.743], [2.838, 5.842, 6.399], [1.832, 3.653, 9.716], [8.919, 5.504, 10.743], [8.359, 6.03, 9.262], [6.639, 9.308, 7.992], [1.596, 1.596, 6.053], [5.513, 0.302, 15.547], [2.412, 4.269, 6.113], [6.045, 7.698, 11.56], [9.057, 1.187, 12.46], [9.667, 7.594, 5.75], [8.064, 9.692, 5.234], [2.275, 6.553, 9.449], [0.899, 9.18, 8.994], [7.376, 5.182, 8.244], [1.272, 5.225, 9.68], [4.86, 10.309, 14.134], [1.971, 0.374, 16.299], [4.762, 6.42, 23.954], [4.432, 8.17, 25.765], [3.284, 9.92, 25.339], [7.241, 4.67, 25.719], [6.047, 6.451, 20.191], [9.685, 8.173, 25.762], [7.284, 9.924, 23.76], [0.915, 4.647, 21.972], [0.62, 1.17, 24.233], [4.114, 5.213, 15.475], [5.877, 4.669, 24.241], [6.175, 1.262, 18.564], [3.287, 2.92, 25.337], [1.989, 4.676, 25.715], [3.386, 8.03, 21.583], [7.29, 6.414, 23.758], [6.186, 1.174, 22.054], [7.578, 9.929, 21.684], [4.76, 2.92, 23.946], [4.758, 9.923, 23.955], [10.011, 6.424, 23.95], [1.988, 1.17, 25.705], [9.684, 4.676, 25.766], [2.365, 9.927, 21.616], [0.728, 4.633, 17.531], [8.54, 6.42, 25.342], [5.875, 1.172, 24.244], [9.682, 1.166, 25.761], [8.538, 2.921, 25.348], [10.297, 0.952, 18.255], [2.034, 2.924, 23.753], [2.308, 2.886, 21.601], [4.88, 4.615, 20.471], [7.29, 2.921, 23.761], [0.974, 8.388, 12.857], [10.01, 2.924, 23.957], [3.458, 4.659, 21.953], [10.218, 1.116, 20.308], [10.004, 9.92, 23.944], [7.243, 8.17, 25.711], [4.927, 8.306, 20.305], [2.034, 9.917, 23.752], [2.039, 6.42, 23.753], [7.674, 2.929, 21.708], [7.504, 6.454, 21.641], [4.429, 1.175, 25.765], [5.001, 1.15, 20.325], [3.286, 6.419, 25.34], [3.437, 1.148, 21.887], [7.109, 3.027, 18.347], [2.186, 6.281, 21.561], [10.477, 2.619, 15.518], [8.907, 9.876, 19.992], [5.697, 4.607, 18.26], [0.625, 4.674, 24.238], [6.294, 3.078, 20.284], [1.991, 8.172, 25.71], [2.785, 7.976, 16.636], [0.894, 8.083, 22.127], [8.538, 9.92, 25.341], [7.241, 1.174, 25.72], [10.13, 8.201, 20.528], [6.146, 8.159, 22.108], [4.431, 4.666, 25.76], [0.624, 8.174, 24.234], [5.873, 8.172, 24.241], [6.176, 4.736, 22.142], [6.234, 9.833, 20.227], [7.349, 8.464, 18.011], [0.924, 1.198, 22.06], [8.178, 1.965, 16.986], [3.087, 3.452, 17.516], [1.513, 9.335, 14.996], [4.763, 7.756, 18.309], [0.82, 6.585, 20.004], [5.236, 7.551, 15.792], [8.169, 3.797, 14.902], [8.446, 4.686, 17.957], [8.551, 1.72, 14.798], [1.35, 2.121, 17.238], [0.907, 9.85, 20.24], [5.429, 5.002, 11.39], [4.766, 3.318, 14.176], [1.334, 6.284, 12.898], [8.742, 1.171, 21.829], [3.746, 10.018, 20.013], [8.701, 8.178, 21.963], [5.341, 1.923, 15.663], [10.047, 4.716, 19.731], [3.806, 2.867, 20.126], [0.561, 4.536, 13.722], [7.108, 10.49, 15.611], [8.188, 10.322, 17.723], [1.596, 2.459, 13.093], [3.34, 5.822, 19.731], [4.734, 9.964, 16.716], [2.736, 2.778, 14.737], [9.787, 4.797, 15.732], [2.985, 5.403, 17.569], [3.121, 4.473, 12.568], [0.986, 2.778, 19.953], [9.722, 9.403, 12.269], [8.671, 4.705, 21.576], [7.016, 6.464, 17.917], [0.153, 6.977, 15.033], [10.478, 0.019, 14.142], [8.318, 6.665, 16.011], [8.734, 2.719, 19.792]]}, "structure_after_r2SCAN": {"cell_angstrom": [10.5, 10.5, 31.0], "elements": "O Si Si O O Si Si O O Si O O O O O O Si Si O O O O O Si O O O O O Si O O Si Si Si O O O O O Si O Si O O Si O Si O O O O O O Si Si Si O Si O Si O O O O O Si Si Si O O O O O Hf O O O O O Hf O Hf O Hf O O O O Hf O O O O O Hf O Hf Hf O Hf O O Hf Hf O O O O Hf O O Hf O O Hf Hf O Hf Hf O Hf Hf O O O Hf O O O O Hf O Hf O O Hf Hf O O O O O O Ce O O O O O Ce Ce O O Ce Ce O O O O Ce O O O Ce Ce O O O Ce Ce O O Ce O Ce O O O O", "tags": "100010010110110111110011000011111010011100101100100110011100101100100111222212212121221211222221122221211212112212211212111111212112211222111111111111111111111111111111111111111111", "positions_angstrom": [[1.37, 2.78, 10.978], [0.858, 0.258, 6.621], [0.683, 7.931, 6.273], [0.767, 7.976, 7.903], [7.382, 1.774, 10.463], [5.648, 7.048, 6.528], [1.409, 3.101, 6.686], [5.813, 5.891, 13.524], [6.904, 7.275, 5.476], [3.952, 4.795, 11.079], [8.916, 8.073, 13.723], [8.52, 2.298, 8.149], [4.267, 1.878, 12.611], [4.704, 9.904, 11.574], [2.857, 6.079, 7.993], [2.585, 0.096, 13.112], [4.658, 6.496, 14.536], [7.644, 1.16, 11.918], [7.874, 5.625, 11.87], [10.264, 9.53, 10.049], [10.346, 3.455, 6.428], [1.143, 9.414, 5.739], [9.415, 6.266, 19.612], [9.548, 7.535, 15.106], [4.306, 6.373, 5.872], [8.108, 4.556, 6.927], [7.948, 8.412, 7.56], [8.141, 2.042, 5.676], [7.312, 10.026, 11.828], [8.033, 2.936, 9.575], [6.949, 1.868, 13.174], [1.99, 8.124, 9.8], [6.373, 6.122, 12.016], [8.178, 8.204, 5.939], [6.08, 9.203, 11.126], [1.36, 10.481, 8.144], [1.685, 6.778, 5.745], [3.509, 3.79, 9.901], [6.311, 9.366, 9.546], [3.348, 7.113, 13.832], [8.206, 0.493, 6.229], [6.148, 6.028, 7.676], [4.675, 8.224, 16.755], [6.993, 0.261, 7.324], [10.189, 6.373, 11.304], [4.164, 0.264, 12.85], [1.627, 2.932, 8.273], [8.802, 3.104, 6.752], [9.992, 8.724, 16.13], [5.395, 8.51, 7.257], [6.852, 3.969, 9.178], [9.147, 3.848, 10.378], [3.296, 6.271, 10.714], [9.749, 0.4, 6.743], [2.838, 5.842, 6.399], [1.88, 3.626, 9.706], [8.994, 5.484, 10.68], [8.377, 6.033, 9.24], [6.639, 9.308, 7.992], [1.596, 1.596, 6.053], [5.817, 0.142, 15.528], [2.412, 4.269, 6.113], [6.175, 7.657, 11.554], [9.219, 1.084, 12.285], [9.667, 7.594, 5.75], [8.064, 9.692, 5.234], [2.269, 6.536, 9.437], [0.899, 9.18, 8.994], [7.376, 5.182, 8.244], [1.292, 5.193, 9.693], [5.017, 10.267, 14.147], [2.472, 0.182, 15.964], [5.458, 5.98, 23.658], [5.128, 7.73, 25.468], [3.979, 9.48, 25.042], [7.937, 4.23, 25.422], [6.723, 6.032, 19.892], [10.381, 7.733, 25.466], [7.98, 9.484, 23.463], [1.572, 4.259, 21.663], [1.316, 0.73, 23.936], [4.358, 5.192, 15.472], [6.572, 4.23, 23.944], [6.835, 0.817, 18.298], [3.982, 2.48, 25.04], [2.685, 4.236, 25.418], [4.061, 7.643, 21.392], [7.985, 5.974, 23.461], [6.869, 0.735, 21.774], [8.256, 9.493, 21.391], [5.456, 2.48, 23.649], [5.454, 9.483, 23.658], [10.707, 5.984, 23.653], [2.683, 0.73, 25.408], [10.38, 4.236, 25.469], [3.022, 9.508, 21.328], [1.117, 4.387, 17.301], [9.236, 5.981, 25.046], [6.57, 0.732, 23.947], [10.378, 0.726, 25.464], [9.234, 2.481, 25.051], [11.024, 0.657, 17.961], [2.73, 2.484, 23.456], [2.966, 2.463, 21.304], [5.52, 4.177, 20.181], [7.986, 2.481, 23.464], [1.149, 8.313, 12.779], [10.706, 2.484, 23.66], [4.11, 4.21, 21.662], [10.901, 0.698, 19.987], [10.7, 9.48, 23.648], [7.939, 7.73, 25.414], [5.553, 7.849, 20.07], [2.73, 9.478, 23.455], [2.734, 5.98, 23.456], [8.331, 2.473, 21.421], [8.179, 6.032, 21.357], [5.125, 0.735, 25.468], [5.638, 0.703, 20.093], [3.982, 5.979, 25.044], [4.122, 0.719, 21.61], [7.748, 2.642, 18.105], [2.865, 5.874, 21.292], [10.964, 2.413, 15.198], [9.571, 9.449, 19.675], [6.324, 4.15, 18.032], [1.321, 4.234, 23.941], [6.926, 2.611, 20.017], [2.687, 7.732, 25.413], [3.111, 7.812, 16.621], [1.558, 7.634, 21.806], [9.234, 9.48, 25.044], [7.936, 0.735, 25.423], [10.808, 7.775, 20.214], [6.83, 7.711, 21.814], [5.127, 4.226, 25.463], [1.32, 7.734, 23.938], [6.568, 7.732, 23.944], [6.832, 4.311, 21.828], [6.881, 9.394, 19.954], [7.844, 8.012, 17.812], [1.611, 0.763, 21.747], [8.835, 1.538, 16.808], [3.499, 3.497, 17.52], [1.757, 9.148, 14.87], [5.243, 7.382, 18.032], [1.565, 6.176, 19.607], [5.465, 7.567, 15.466], [8.456, 3.488, 14.909], [8.979, 4.317, 17.722], [8.9, 1.398, 14.638], [1.922, 1.976, 16.982], [1.575, 9.423, 19.924], [5.521, 5.064, 11.139], [5.068, 3.181, 14.258], [1.5, 6.21, 12.685], [9.421, 0.731, 21.518], [4.4, 9.57, 19.752], [9.388, 7.762, 21.662], [5.71, 1.763, 15.733], [10.642, 4.31, 19.487], [4.45, 2.422, 19.835], [0.752, 4.365, 13.47], [7.392, 10.25, 15.467], [8.569, 9.929, 17.576], [1.828, 2.421, 13.084], [4.1, 5.595, 19.584], [5.082, 9.789, 16.722], [3.114, 2.735, 14.83], [10.153, 4.506, 15.529], [3.178, 5.441, 17.534], [3.324, 4.4, 12.525], [1.616, 2.412, 19.682], [9.833, 9.284, 12.189], [9.32, 4.263, 21.306], [7.456, 6.028, 17.657], [0.477, 6.715, 14.814], [10.558, -0.118, 14.042], [8.659, 6.332, 15.76], [9.374, 2.301, 19.508]]}, "run_times": ["melt and quench of 2 cells with the learned potential PET-MAD, 64 runs (180 atoms): 2,544 to 5,465 s each on 4 vCPUs (AMD EPYC, Intel Xeon).", "r²SCAN relaxation, 127 runs (180 atoms): 558 to 12,392 s each on 16 vCPUs (AMD EPYC, Intel Xeon).", "HSE06 single point, 4 runs (180 atoms): 775 to 987 s each on 16 vCPUs (AMD EPYC, Intel Xeon)."]}